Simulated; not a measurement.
{"formula": "Cu4PtO5", "space_group": "P2/m", "property": "lattice thermal conductivity", "of": {"temperature_K": 300}, "method": {"name": "the phonons' Boltzmann equation with three-phonon, four-phonon and isotope scattering but none by spins, and wave-like tunnelling between branches, on forces from r²SCAN", "program": "The DFT code, phono3py 4.13 and FourPhonon 1.3, with our own scripts for the force constants", "known_error": "In our test of r²SCAN near 300 K on 44 crystals that are bonded in three dimensions, it lay typically 13% above single crystals' measured values and 50% above polycrystals', and one in ten was off by a factor of 2. None of those was a metal or a magnet, or held hydrogen."}, "notes": ["The conductivity is a mean over directions, for the perfect lattice as it is at 0 K, whether or not that survives to this temperature.", "The force constants were fitted to the forces in 36 randomly displaced supercells, with Born charges found by perturbation theory with PBEsol+U, on the crystal as relaxed in that, with a U of 7 eV on Cu.", "The strongest bonds set the cubic forces' share, which says little of a loosely held atom.", "The carriers' medians are weighted by the heat that each mode carries, and that of the free path needn't be the product of the other two. These medians follow whichever modes still carry the heat, so more scattering can raise them.", "Branches are counted from the lowest at each wavevector.", "The phonons' mesh has 297 wavevectors, and a listed mode's share of the heat is that of all its equivalent wavevectors together. The modes nearest Γ also stand for the longer waves that the mesh misses, so their shares, and those of the lowest frequencies, depend on the mesh.", "Tunnelling between branches is in the conductivity, and is left out of the shares of the heat and of the medians.", "The grains' walls are taken to scatter every phonon. The values by axis within one grain include tunnelling.", "This cell is nearly made up of copies of a smaller one, whose branches it folds together, so tunnelling's share isn't settled. In our test, on structures that a learned potential relaxed and with its forces, practically pure MgO, Si and AlN in cells of 16 to 64 atoms got 11 to 25% less conductivity than in their own cells, and up to 22% of it counted as tunnelling, against under 1%.", "The crystal is taken as perfectly ordered, and any mixing of its elements on one kind of site, as in a solid solution, would usually lower the conductivity, and greatly if their masses differ widely.", "An element's sites are numbered in the order in which the structure lists them.", "The heat capacity and the diffusivity too are the vibrations' alone.", "Wavevectors q are in the reciprocal axes of the conventional cell.", "The values leave out spin–orbit coupling.", "The remaining notes are on the crystal's structure and ground state.", "r²SCAN binds monovalent Cu in oxides too weakly against divalent Cu and the metal, by about 0.1 eV for each Cu atom in our test against measurement. So it makes Cu₂O unstable against CuO and Cu, though the real one is stable.", "r²SCAN can choose the wrong magnetic order, or give one to a crystal that really has none."], "caution": "The crystal's structure or ground state is in some doubt; see the notes after the results.", "values": {"conductivity_W_per_m_K": 32, "conductivity_by_axis_W_per_m_K": {"a": 34, "b": 28, "c": 33}, "principal_conductivities_W_per_m_K": [28, 30, 38], "isotopically_pure_conductivity_W_per_m_K": 33, "conductivity_in_100_nm_grains_W_per_m_K": 16, "conductivity_by_axis_within_one_100_nm_grain_W_per_m_K": {"a": 17, "b": 15, "c": 16}, "frequency_below_which_heat_is_carried_in_100_nm_grains_cm-1": {"50%": 88, "90%": 203}, "percent_of_heat_by_the_lowest_three_branches_in_100_nm_grains": 48, "lattice_thermal_diffusivity_mm2_per_s": 11, "isochoric_heat_capacity_MJ_per_m3_K": 2.91, "heat_carriers": {"median_free_path_nm": 98, "median_speed_km_per_s": 3.0, "median_lifetime_ps": 31, "percent_of_heat_capacity_that_carries_half_the_heat": 2.2}, "frequency_below_which_heat_is_carried_cm-1": {"50%": 67, "90%": 164}, "percent_of_heat_by_frequency_cm-1": {"0 to 25": 9, "25 to 50": 26, "50 to 75": 23, "75 to 100": 17, "100 to 125": 10, "125 to 150": 3, "150 to 175": 4, "175 to 200": 2, "200 to 225": 2, "over 225": 4}, "percent_of_heat_by_branch": {"1": 26, "2": 22, "3": 16, "4": 9, "5": 6, "6": 3, "7 to 60": 18}, "modes_that_carry_the_most_heat": [{"branch": 3, "at": "q = (1/11, 0, 0)", "equivalent_wavevectors": 2, "frequency_cm-1": 36, "speed_km_per_s": 5.2, "lifetime_ps": 140, "percent_of_heat": 2.2}, {"branch": 1, "at": "q = (1/11, 0, −1/3)", "equivalent_wavevectors": 2, "frequency_cm-1": 17, "speed_km_per_s": 3.0, "lifetime_ps": 260, "percent_of_heat": 2.0}, {"branch": 2, "at": "q = (0, 1/9, 0)", "equivalent_wavevectors": 2, "frequency_cm-1": 16, "speed_km_per_s": 2.2, "lifetime_ps": 560, "percent_of_heat": 1.6}, {"branch": 4, "at": "q = (0, 0, 1/3)", "equivalent_wavevectors": 2, "frequency_cm-1": 50, "speed_km_per_s": 4.3, "lifetime_ps": 79, "percent_of_heat": 1.4}, {"branch": 1, "at": "q = (0, 1/9, 1/3)", "equivalent_wavevectors": 4, "frequency_cm-1": 35, "speed_km_per_s": 2.8, "lifetime_ps": 130, "percent_of_heat": 1.4}, {"branch": 3, "at": "q = (1/11, 1/9, 0)", "equivalent_wavevectors": 4, "frequency_cm-1": 55, "speed_km_per_s": 5.2, "lifetime_ps": 45, "percent_of_heat": 1.4}, {"branch": 1, "at": "q = (1/11, 1/9, −1/3)", "equivalent_wavevectors": 4, "frequency_cm-1": 19, "speed_km_per_s": 2.6, "lifetime_ps": 150, "percent_of_heat": 1.3}, {"branch": 2, "at": "q = (1/11, 1/9, 0)", "equivalent_wavevectors": 4, "frequency_cm-1": 30, "speed_km_per_s": 3.6, "lifetime_ps": 91, "percent_of_heat": 1.3}], "heat_capacity_weighted_anharmonic_linewidth_percent_of_frequency": 0.8, "cubic_forces_at_classical_thermal_displacements_percent_of_harmonic": 16, "four_phonon_percent_of_heat_carrying_phonons_scattering": 8, "tunnelling_percent_of_conductivity": null}, "structure": {"cell": {"a": 4.172, "b": 5.17, "c": 10.552, "beta": 100.32}, "sites": [["Cu", "1a", 0, 0, 0], ["Cu", "1e", 0.5, 0.5, 0], ["Cu", "2m", 0.2013, 0, 0.3955], ["Cu", "2m", 0.4096, 0, 0.8063], ["Cu", "2n", 0.0673, 0.5, 0.1992], ["Pt", "2n", 0.3081, 0.5, 0.6063], ["O", "2k", 0, 0.2434, 0.5], ["O", "4o", 0.2067, 0.2486, 0.9045], ["O", "4o", 0.3814, 0.249, 0.29]], "relaxed_in": "r²SCAN", "starting_structure": "a calculated one from the Materials Project"}, "ground_state": {"method": "r²SCAN", "program": "dft", "energy_above_hull_meV_per_atom": 17, "magnetic_order": "antiferromagnetic"}, "notes_on_the_results": {"notes": ["The direction of the lowest principal value lies along b.", "The forces are those of the antiferromagnetic state that was calculated, at 0 K. Its spins then have less symmetry than the crystal, so the fit averages the force constants over their domains, and misses the harmonic forces by 2.0%. Heat that the spins carry is left out, and so is their scattering of phonons. That scattering would lower the lattice's part, above all where the spins are disordered. In our test at 300 K, MnF₂, MnO and MnTe, and NiO and Fe₂O₃ with a U, came out at 0.7 to 1.4 times their measured conductivities, but Cr₂O₃ at 3.4 times.", "The conductivity would be 9% higher without four-phonon scattering, and 3% lower in the relaxation-time approximation.", "Our own correction for the longest sound waves, which phono3py's mesh samples poorly, gives 10% of the conductivity.", "By the fitted force constants, the lowest optical mode at Γ is 69 cm⁻¹, moving the atoms mostly along b, with 51% of its kinetic energy on Cu (21% on Cu4 and 21% on Cu5), 31% on Pt and 19% on O (11% on O3); and the lowest mode of the waves that double the cell, at q = (0, 0, 1/2), is 23 cm⁻¹, moving the atoms mostly along b, with 54% of its kinetic energy on Pt, 32% on Cu (18% on Cu3) and 14% on O. Under 40 cm⁻¹ the fit can be off by tens of cm⁻¹, and can hide a weak instability. A mode can be low because its atoms are heavy, so these shares needn't show which atom is held most loosely.", "A separate calculation of its harmonic spectrum, by frozen waves, found no imaginary mode at its own wavevectors.", "The remaining notes are on the crystal's structure and ground state.", "In its magnetic order, a distortion shifts atoms by up to 0.03 Å, which is averaged out in the structure that is given.", "The ground state's band edges weren't searched for again with spin–orbit coupling, so its gap with that may be too wide.", "Without a U, the gap in r²SCAN of a compound with moments on an open d shell can be several times too narrow."]}, "run_times": {"this_property": ["Drawing of randomly displaced supercells: 3 s on 4 vCPUs (Intel Xeon).", "r²SCAN single point, 38 runs (spin-polarised): from 2.1 min (200 atoms, 2×2×2 k-mesh) to 16 min (160 atoms, 20 k-points) on 16 vCPUs, summing to 4.2 h.", "r²SCAN single point, 2 runs (200 atoms, 32 k-points, spin-polarised): 5.1 to 7.7 min each on 32 vCPUs (AMD EPYC).", "PBEsol+U single point, 4 runs (40 atoms, spin-polarised): from 22 s (24 k-points) to 63 s (96 k-points) on 16 vCPUs, summing to 2.5 min.", "PBEsol+U search for the lowest filling of the orbitals (40 atoms, 9 k-points, spin-polarised, light settings): 72 s on 4 vCPUs (Intel Xeon).", "PBEsol+U relaxation (40 atoms, 48 k-points, spin-polarised, 6 steps): 66 s on 16 vCPUs (Intel Xeon).", "PBEsol+U single point with band energies, 2 runs (40 atoms, 90 k-points, spin-polarised): 61 s (bands at 5 k-points) and 2.5 min (bands at 97 k-points) on 16 vCPUs (Intel Xeon).", "PBEsol+U DFPT permittivity and Born charges with their ground state (40 atoms, 90 k-points, further k-points of its own for the field's response, spin-polarised): 9.3 min on 16 vCPUs (Intel Xeon).", "phono3py and FourPhonon, phonon Boltzmann transport with three-phonon scattering and randomly sampled four-phonon processes, after a fit of force constants to given forces (20 atoms, 297 three-phonon q-points): 6.2 min on 16 vCPUs (Intel Xeon).", "Together these used 80 vCPU-hours."]}}